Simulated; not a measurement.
{"formula": "VPt2Zn", "space_group": "P4/mmm", "property": "optical response and colour of a metal", "method": {"name": "r²SCAN", "program": "dft", "known_error": "In our tests on 21 metals, its reflectance near 633 nm missed the measured one by 4 percentage points in the median, but by 19 to 28 in copper, TiN and AuAl₂, and in an earlier test by 38 in VN."}, "notes": ["The spectrum is that of independent particles, without local fields or spin–orbit coupling. The free electrons' damping isn't calculated, but taken as 0.1 eV. The transitions between bands are smeared by 0.1 eV, and their lifetimes, which would smooth peaks and dips, are left out.", "A reflectance is a flat surface's at normal incidence, and the colour is that of its mirror reflection in daylight. They and ε are means over polarisations. The film is free-standing and has that mean ε, and the sunlight is AM1.5G. The sphere is far smaller than the wavelength, and a value for a range is a mean over photon energy.", "These are the figures of the magnetic order that is given, and can change much with that order. The plasma energy and colour can be far off if the moments are false. Its magnetic order, with its orbitals, has less symmetry than the structure, and so adds to any difference between polarisations. Domains, or warmth, would average that part out.", "The lowest plasmon is taken as the first energy at which ε₁ rises through zero with an ε₂ under 2, or under 5 if that zero is sharp. The strongest peak of energy loss can lie far higher. Over 8 eV ε₁ often grazes zero, so the plasmon can be many eV wide, and another zero could have counted. Its energy hasn't been tested against measurement."], "caution": "The crystal's structure or ground state is in some doubt; see the notes after the results.", "values": {"unscreened_plasma_energy_of_free_electrons_eV": 4.17, "polarisation_of_plasmon_and_onset": "along c", "lowest_plasmon_eV": 23.38, "interband_onset_eV": null, "reflectance_percent": {"450 nm": 58, "550 nm": 58, "633 nm": 57, "650 nm": 57}, "permittivity_at_633_nm": {"ε1": 0.78, "ε2": 26}, "interband_ε2": {"0.5 eV": 53, "0.75 eV": 41, "1 eV": 49, "1.25 eV": 40, "1.5 eV": 33, "2 eV": 25, "3 eV": 18, "5 eV": 9.1}, "colour_CIELAB": {"L*": 81, "a*": -2, "b*": -1, "C*": 2}, "sunlight_absorbed_by_an_opaque_piece_percent": 39, "daylight_through_a_10_nm_film_percent": 17, "width_of_hyperbolic_range_eV": null, "absorption_of_a_small_sphere_in_water_um2_per_um3": {"400 to 700 nm": 11, "700 to 1350 nm": 4.0}, "mean_interband_ε2_from_800_to_2500_nm": 42}, "structure": {"cell": {"a": 2.793, "c": 7.332}, "sites": [["V", "1a", 0, 0, 0], ["Pt", "2h", 0.5, 0.5, 0.2513], ["Zn", "1b", 0, 0, 0.5]], "relaxed_in": "r²SCAN", "starting_structure": "a calculated one from the Alexandria database"}, "ground_state": {"method": "r²SCAN", "program": "dft", "energy_above_hull_meV_per_atom": 0, "magnetic_order": "antiferromagnetic"}, "notes_on_the_results": {"notes": ["The plasmon is given for light polarised along c, where the crystal conducts best. That polarisation's ε₁ first rises through zero at 0.77 eV, but with an ε₂ of 56 that is too damped to count as a plasmon. The lowest zero that is sharp, or has little loss, is the plasmon at 23.38 eV.", "For light polarised along c, the ε₂ of the transitions between bands is already over 1 at 0.3 eV, the lowest energy that is looked at, so no onset is given. A clear window, in which it stays under 1 just above the plasmon, is looked for only where the plasmon lies under 5 eV.", "At 633 nm, by axis, ε is 4.0 + 22i across c and −5.7 + 33i along c. Depending on the polarisation, the reflectance runs from 50 to 65%, a contrast of 15 points.", "The absorption of a small sphere of it in water has no strong, clear peak between 0.5 and 5 eV, but rises to 58 μm² per μm³ by 5 eV. The sphere's plasmon needs ε₁ near −3.5 and a small ε₂.", "From 1.05 eV to 3.10 eV, ε₁ is negative for one polarisation and positive for another, and that is the widest of several such stretches. But to count as hyperbolic it has to be larger in size than ε₂ in both, and no such range is 0.05 eV wide. Within that stretch it comes nearest at 2.32 eV, where ε is 5.4 + 26i across c and −10 + 28i along c.", "The order of its spins splits polarisations that the structure makes alike, so its contrast between polarisations and any hyperbolic range may owe something to that order, and aren't given as values.", "The remaining notes are on the crystal's structure and ground state.", "Only some starts reach its moments, and DFT often gives such a metal moments that the real one lacks, so this one's may not be real.", "In its magnetic order, a distortion strains the crystal by up to 0.4%, which is averaged out in the structure that is given."]}, "run_times": {"this_property": ["r²SCAN single point with independent-particle optics (8 atoms, 1,944 k-points, 66 empty bands, k·p interpolation between the k-points, spin-polarised): 27 min on 16 vCPUs (AMD EPYC)."]}}